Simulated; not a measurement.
{"formula": "In2S3", "space_group": "R-3c", "property": "a calculation that gave no result", "of": {"calculation": "a search for hops in a learned potential", "settings": {"ion": "S", "by": "interstitial"}}, "method": {"name": "a search for hops in a learned potential, for the crystal as relaxed in r²SCAN", "program": "UPET 0.3.1, and the DFT code"}, "notes": ["The remaining notes are on the crystal's structure and ground state.", "The measured crystal that matches it was made under high pressure, and may be only metastable at normal pressure.", "A real form can lie above another if it is made at high pressure or temperature. DFT can also misrank two forms, as r²SCAN puts rutile above anatase, and hcp Co above bcc."], "structure": {"cell": {"a": 6.6, "c": 17.729}, "sites": [["In", "12c", 0, 0, 0.1456], ["S", "18e", 0.2996, 0, 0.25]], "relaxed_in": "r²SCAN", "starting_structure": "a measured one from the Crystallography Open Database"}, "ground_state": {"method": "r²SCAN", "program": "dft", "energy_above_hull_meV_per_atom": 21, "magnetic_order": "none"}, "notes_on_the_results": {"notes": ["No barrier is given for interstitial S, since the learned potential PET-MAD lets the extra S bond to another, as a neutral atom would and an ion wouldn't, so it may have missed the ion's own hops. So DFT had no sound path to calculate. The search ran in the learned potential PET-MAD, in a supercell of 80 atoms that repeats every 13.2 Å, with the crystal's lattice held. The interstitial and its saddles were then relaxed again in a cell of 320 atoms (19.3 Å), whose energies are given. The potential has no notion of charge. The interstitial can rest in several forms. Form A is a pair of S atoms 2.03 Å apart that share one S site. Form B, which is 0.01 eV higher, is a pair of S atoms 2.02 Å apart that share one S site. Form C, which is 0.13 eV higher, is at (0.23, 0.50, 0.22), with 1 In at 2.40 Å and 1 S at 2.01 Å. Energies are counted from the interstitial's lowest form. The interstitial's lowest hops are one from form A to form C, of 1.04 Å, with its saddle at 0.16 eV; one from form A to form B, in which the interstitial only turns in place, 2 atoms moving by 0.81 and 0.80 Å, at 0.25 eV; one from form C to form C, of 1.65 Å in the ab plane, at 0.34 eV; one from form A to form B, in which 3 atoms move, but not in step, by 1.90, 1.08 and 1.04 Å, at 0.50 eV; one from form A to form C, in which 2 atoms move together, by 2.31 and 1.04 Å, at 0.91 eV. Of 15 candidate hops, 7 were followed to a saddle, and 2 of those proved to be several hops in a row. The search dropped 4 of the 15 beforehand, for lying over about 5 eV halfway or for sliding to another resting place. As the potential relaxes them, without DFT, the hops that it followed to a saddle cross the crystal in the ab plane at 0.34 eV. That figure doesn't count as a value. Every barrier, place, length and energy here, but the perfect crystal's, comes from structures that the learned potential relaxed and DFT didn't. In the supercell the potential has 0.37 eV for the saddle that limits its own easiest path, and on the same structures, with no atom moved, a second potential, PET-OMat, has 0.37 eV.", "The remaining notes are on the crystal's structure and ground state.", "The crystal lies 21 meV per atom above another structure of this formula, a measured one (COD 4000813) in space group I4_1/amd.", "At its size, the gap in r²SCAN is typically 20 to 40% too narrow, by our tests, and can be under half the real one."]}, "run_times": {"this_calculation": ["The learned potential PET-MAD, relaxations and nudged elastic bands for an interstitial's hops, then single points of the smaller cell in PET-OMat (81 atoms, at least 7 paths, minima and saddles relaxed again with 321 atoms): 23 min on 16 vCPUs (Intel Xeon)."]}}